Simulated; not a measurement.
{"material": "VB₂ on AlGaN₂(000-1)", "family": "contacts to nitride semiconductors", "design": {"semiconductor": "AlGaN2", "face": "(000-1)", "contact": "VB2"}, "name": "VB₂ on AlGaN₂(000-1)", "semiconductor": "AlGaN2", "semiconductor_face": "(000-1)", "contact": "VB2", "contact_structure": "relaxed from COD 2107290", "contact_space_group": "P6/mmm", "spin": "none, so any magnetic order is left out", "terminating_element": null, "segregated_element": null, "method": "Periodic cells of alternating semiconductor and contact, each with two interfaces and its own orientation of the contact, which takes the strain. The learned potential PET-MAD chose each cell's endings and arrangement. Our DFT code then relaxed all but the semiconductor's middle in r²SCAN (PAW, 480 eV). A barrier joins r²SCAN's Fermi level to the bulk's HSE06 band edges through the electrostatic potential in that middle, with spin–orbit coupling in the valence edge. It is the named face's, and the interface energy is the mean of that face's and the opposite one's. The interface energy is against the bulk semiconductor and the strained contact, whose strain energy is the learned potential's, at the chemical potentials given, which are in the middle of any range that is left free, and against the pure element for any added atoms. That with no reservoir has each cell at the potentials that favour it least, of those that the two crystals allow with the difference between the two mixed elements held as given. A relaxation has settled once its forces are under 0.12 eV/Å and the next step promises under 0.03 eV, or once they are under 0.35 eV/Å and two steps have gained under 0.03 eV.", "check_against_measurements": {"summary": "This method failed its comparison with measurements on such contacts. Against published electron barriers of 13 contacts on GaN and AlN, it was 1.16 eV off (root mean square), though studies of n-type and p-type layers differ by more than that among themselves. Within one study, the difference between two contacts was 1.00 eV off, which is worse than the 0.42 eV of predicting none. AlGaN₂, BN, most compounds and interface energies are unchecked. That comparison came before the search was made to favour stoichiometric faces, and a rerun of most of its cases was still worse than predicting none. The calculated gaps of GaN and AlN are 3.15 and 5.61 eV, against a measured 3.43 (Liu et al., MRS Proceedings) and 6.02 (Physical Review B 82, 075208, 2010). So these values are this method's, and aren't known to be a real contact's.", "properties": {}}, "notes": ["across this face the ordered alloy is a stack of pure planes, and each face is tried with only three of its four endings, so which parent compound's layer the contact meets, and a surplus of up to a plane, needn't be a preference", "on this polar face the barrier is rough, as the potential's slope in the semiconductor's middle is followed in a straight line to the face", "every interface is clean and at 0 K; the search lets the outer 3 to 4 Å of each crystal mix, which for a reactive metal can take up most or all of the contact, as that may be only 11 Å thick", "the search is short and can miss the lowest arrangement, and the barriers have no image lowering or band bending", "the k-mesh is shifted to leave out the zone's centre, so states at a band's very edge aren't sampled; a negative barrier means that the Fermi level lies in the band, and its size is rough", "VASP supplied the band edges' small steps from the k-mesh to the true extrema, and the spin–orbit shift", "the two mixed elements' chemical potentials differ as the energies of formation of AlN and GaN do, or as nearly as the contact allows", "in choosing the cells, any more or less N than a stoichiometric face has was priced at whichever end of the semiconductor's range of chemical potentials favours it least", "AlGaN₂ is an ordered crystal, which stands for the alloy with equal parts", "the search could add or remove outer atoms, so the element that meets the contact needn't be the one that usually ends this face"], "electron_barrier_eV": 1.73, "hole_barrier_eV": 2.45, "hse06_band_gap_eV": 4.18, "interface_energy_J_per_m2": 2.25, "interface_energy_with_no_reservoir_J_per_m2": 2.68, "values_are": "means over the cells", "cells_without_a_result": 0, "barrier_standard_error_eV": 0.19, "barrier_standard_error_is": "from the 0.27 eV by which such a contact's cells usually scatter", "chemical_potentials_against_the_elements_eV": {"Al": -2.6, "Ga": -0.65, "N": -0.65, "V": -1.16, "B": -0.58}, "cells": [{"contact_face": "(10-11)", "contact_strains_percent": [-1.1, -2.5], "area_angstrom2": 68.5, "formula": "Al32B82Ga32N68V42", "electron_barrier_eV": 1.67, "hole_barrier_eV": 2.52, "interface_energy_J_per_m2": 2.18, "rough_electron_barrier_at_the_opposite_face_eV": 1.47, "k_mesh": [4, 4, 1], "largest_force_eV_per_angstrom": 0.032, "relaxation_settled": true, "thickest_mixed_layer_angstrom": 0.4, "contact_atoms": 124, "contact_atoms_over_3.6_angstrom_from_the_semiconductors": 78, "structure_from_the_learned_potential": {"lattice_angstrom": [[6.291, 5.448, 0.0], [-6.291, 5.448, 0.0], [2.701, -2.174, 35.233]], "species": ["B", "B", "B", "B", "B", "B", "V", "V", "V", "V", "V", "V", "B", "B", "B", "B", "B", "B", "B", "B", "B", "B", "B", "B", "V", "V", "V", "V", "V", "V", "N", "B", "B", "B", "B", "B", "N", "N", "N", "Ga", "Ga", "Ga", "Ga", "Ga", "N", "Ga", "Ga", "Ga", "N", "N", "N", "N", "N", "N", "N", "Al", "Al", "Al", "Al", "Al", "Al", "Al", "Al", "N", "N", "N", "N", "N", "N", "N", "N", "Ga", "Ga", "Ga", "Ga", "Ga", "Ga", "Ga", "Ga", "N", "N", "N", "N", "N", "N", "N", "N", "Al", "Al", "Al", "Al", "Al", "Al", "Al", "Al", "N", "N", "N", "N", "N", "N", "N", "N", "Ga", "Ga", "Ga", "Ga", "Ga", "Ga", "Ga", "Ga", "N", "N", "N", "N", "N", "N", "N", "N", "Al", "Al", "Al", "Al", "Al", "Al", "Al", "Al", "N", "N", "N", "N", "N", "N", "N", "N", "Ga", "Ga", "Ga", "Ga", "Ga", "Ga", "Ga", "Ga", "N", "N", "N", "N", "N", "N", "N", "N", "Al", "Al", "Al", "Al", "Al", "Al", "Al", "Al", "N", "N", "N", "N", "N", "N", "N", "N", "B", "B", "B", "B", "B", "V", "V", "V", "V", "V", "B", "B", "V", "B", "B", "B", "B", "B", "B", "B", "B", "B", "B", "V", "V", "V", "V", "V", "V", "B", "B", "B", "B", "B", "B", "B", "B", "B", "B", "B", "B", "V", "V", "V", "V", "V", "V", "B", "B", "B", "B", "B", "B", "B", "B", "B", "B", "B", "B", "V", "V", "V", "V", "V", "V", "B", "B", "B", "B", "B", "B", "B", "B", "B", "B", "B", "B", "V", "V", "V", "V", "V", "V", "B", "B", "B", "B", "B", "B"], "cartesian_positions_angstrom": [[1.874, 7.32, -13.182], [-3.374, 4.586, -13.148], [5.006, 4.585, -13.158], [-2.337, 7.306, -13.134], [0.807, 4.585, -13.15], [-0.236, 1.852, -13.141], [-0.239, 6.533, -12.836], [2.902, 3.807, -12.847], [0.823, 9.246, -12.836], [3.976, 6.528, -12.833], [-1.285, 3.81, -12.828], [-4.432, 6.516, -12.807], [1.869, 5.768, -12.526], [-3.346, 3.028, -12.509], [-0.225, 0.286, -12.497], [-1.289, 8.477, -12.486], [0.812, 3.013, -12.49], [-2.342, 5.747, -12.46], [2.87, 5.405, -11.172], [-0.238, 8.16, -11.14], [1.808, 2.605, -11.126], [-1.371, 5.423, -11.094], [-5.573, 5.31, -11.044], [-2.408, 2.634, -11.085], [1.833, 7.313, -10.993], [-3.444, 4.547, -10.926], [0.771, 4.631, -10.949], [-2.338, 7.385, -10.886], [4.883, 4.59, -10.948], [-0.292, 1.906, -10.915], [0.685, 9.267, -10.64], [2.789, 3.848, -10.514], [3.923, 6.528, -10.438], [-1.423, 3.876, -10.367], [-4.524, 6.502, -10.358], [-0.333, 6.613, -10.322], [0.895, 6.226, -9.642], [-0.246, 3.468, -9.643], [3.846, 3.511, -9.598], [-4.683, 6.391, -8.152], [4.654, 6.374, -8.158], [1.507, 6.315, -7.858], [3.208, 3.621, -7.821], [-0.021, 3.593, -7.796], [-0.013, 0.064, -7.396], [0.015, 9.104, -7.641], [-3.119, 3.672, -8.108], [-1.556, 6.368, -7.903], [-3.154, 5.47, -7.328], [1.608, 2.701, -7.295], [3.139, 5.465, -7.308], [1.613, 8.185, -7.323], [-1.646, 2.681, -7.3], [-1.517, 8.133, -7.172], [-0.061, 5.417, -7.19], [-3.154, 5.446, -5.401], [-1.564, 8.156, -5.295], [-1.598, 2.708, -5.402], [-0.018, 5.434, -5.322], [1.606, 8.176, -5.376], [-0.001, 0.049, -5.412], [1.584, 2.708, -5.384], [3.153, 5.459, -5.391], [-4.717, 6.351, -4.827], [3.147, 3.638, -4.821], [-3.142, 3.64, -4.818], [-1.589, 6.345, -4.787], [0.02, 9.104, -4.854], [4.718, 6.352, -4.82], [-0.004, 3.604, -4.825], [1.571, 6.36, -4.823], [-4.718, 6.356, -2.846], [3.145, 3.632, -2.846], [-3.145, 3.632, -2.846], [-1.573, 6.356, -2.846], [0.0, 9.08, -2.846], [4.718, 6.356, -2.846], [0.0, 3.632, -2.846], [1.573, 6.356, -2.846], [-3.145, 5.448, -2.178], [-1.573, 8.172, -2.178], [-1.573, 2.724, -2.178], [0.0, 5.448, -2.178], [1.573, 8.172, -2.178], [0.0, 0.0, -2.178], [1.573, 2.724, -2.178], [3.145, 5.448, -2.178], [-3.145, 5.448, -0.286], [-1.573, 8.172, -0.286], [-1.573, 2.724, -0.286], [0.0, 5.448, -0.286], [1.573, 8.172, -0.286], [0.0, 0.0, -0.286], [1.573, 2.724, -0.286], [3.145, 5.448, -0.286], [-4.718, 6.356, 0.286], [3.145, 3.632, 0.286], [-3.145, 3.632, 0.286], [-1.573, 6.356, 0.286], [0.0, 9.08, 0.286], [4.718, 6.356, 0.286], [0.0, 3.632, 0.286], [1.573, 6.356, 0.286], [-4.718, 6.356, 2.252], [3.145, 3.632, 2.252], [-3.145, 3.632, 2.252], [-1.573, 6.356, 2.252], [0.0, 9.08, 2.252], [4.718, 6.356, 2.252], [0.0, 3.632, 2.252], [1.573, 6.356, 2.252], [-3.145, 5.448, 2.919], [-1.573, 8.172, 2.919], [-1.573, 2.724, 2.919], [0.0, 5.448, 2.919], [1.573, 8.172, 2.919], [0.0, 0.0, 2.919], [1.573, 2.724, 2.919], [3.145, 5.448, 2.919], [-3.144, 5.446, 4.805], [-1.57, 8.171, 4.811], [-1.574, 2.723, 4.807], [-0.001, 5.452, 4.803], [1.571, 8.176, 4.801], [0.002, -0.003, 4.805], [1.577, 2.724, 4.799], [3.147, 5.45, 4.804], [-4.718, 6.356, 5.395], [3.145, 3.634, 5.394], [-3.152, 3.63, 5.394], [-1.577, 6.352, 5.399], [0.002, 9.08, 5.408], [4.722, 6.35, 5.396], [0.006, 3.632, 5.375], [1.573, 6.362, 5.385], [0.011, 3.64, 7.312], [1.567, 6.38, 7.329], [-4.712, 6.347, 7.34], [3.152, 3.642, 7.341], [4.731, 6.357, 7.345], [-3.166, 3.626, 7.348], [-1.589, 6.346, 7.357], [0.007, 9.071, 7.368], [-1.561, 2.74, 7.97], [0.014, 5.448, 7.997], [-1.582, 8.17, 8.02], [3.13, 5.47, 8.02], [1.576, 2.722, 8.03], [-3.168, 5.433, 8.048], [-6.271, 5.449, 8.06], [1.567, 8.166, 8.081], [-1.575, 2.745, 9.826], [1.595, 2.737, 9.874], [-0.025, 5.441, 9.861], [3.138, 5.497, 9.877], [-1.56, 8.125, 9.898], [-0.005, 10.848, 9.931], [-3.119, 5.354, 9.941], [1.565, 8.202, 10.002], [4.738, 6.403, 10.373], [-1.585, 6.286, 10.411], [3.168, 3.695, 10.462], [0.016, 3.639, 10.473], [-3.112, 3.551, 10.517], [-0.039, 9.062, 10.542], [1.513, 6.351, 10.613], [-4.653, 6.401, 10.654], [4.731, 6.564, 11.913], [3.591, 3.854, 11.968], [-0.447, 3.877, 11.958], [0.719, 6.642, 11.999], [-3.84, 6.555, 12.052], [-1.579, 5.913, 12.517], [-0.523, 8.559, 12.578], [-2.671, 3.2, 12.576], [2.569, 5.896, 12.715], [0.504, 0.467, 12.713], [4.637, 5.052, 12.737], [-2.722, 7.778, 12.748], [1.506, 3.157, 12.732], [-0.638, 2.353, 12.783], [0.456, 5.107, 12.82], [-3.722, 5.122, 12.91], [1.504, 7.835, 12.916], [-0.616, 10.151, 14.111], [-1.66, 7.437, 14.113], [-2.673, 4.734, 14.151], [2.56, 7.462, 14.179], [0.403, 2.006, 14.188], [1.48, 4.731, 14.193], [1.487, 9.399, 14.498], [3.575, 3.94, 14.532], [4.616, 6.666, 14.542], [-0.625, 3.961, 14.546], [0.433, 6.672, 14.556], [-3.753, 6.676, 14.554], [-0.62, 8.61, 14.829], [-1.652, 5.904, 14.849], [-2.7, 3.178, 14.848], [0.418, 0.436, 14.862], [2.529, 5.893, 14.884], [1.47, 3.168, 14.88], [2.517, 2.783, 16.174], [-4.824, 5.505, 16.16], [-0.634, 5.513, 16.17], [0.416, 8.236, 16.152], [-1.681, 2.787, 16.164], [3.568, 5.503, 16.172], [-2.731, 4.733, 16.505], [2.513, 7.457, 16.508], [0.417, 2.004, 16.51], [1.466, 4.73, 16.514], [-0.631, 10.173, 16.496], [-1.682, 7.454, 16.502], [-3.777, 6.672, 16.822], [1.466, 9.397, 16.811], [-0.632, 3.952, 16.818], [0.416, 6.679, 16.821], [4.613, 6.674, 16.815], [3.567, 3.946, 16.818], [-2.743, 6.291, 18.136], [-3.792, 3.57, 18.131], [0.401, 3.568, 18.139], [1.449, 6.293, 18.137], [-0.644, 0.844, 18.132], [-1.692, 9.014, 18.133], [-1.695, 2.79, 18.464], [3.547, 5.513, 18.462], [-4.841, 5.512, 18.463], [2.498, 2.789, 18.468], [0.402, 8.238, 18.462], [-0.649, 5.511, 18.468], [-2.746, 4.733, 18.797], [2.496, 7.46, 18.793], [0.4, 2.011, 18.799], [1.446, 4.735, 18.801], [-0.647, 10.182, 18.791], [-1.697, 7.456, 18.794], [-1.71, 4.35, 20.112], [3.537, 7.075, 20.092], [1.437, 1.626, 20.112], [2.482, 4.352, 20.111], [0.39, 9.8, 20.103], [-0.661, 7.071, 20.105], [-0.662, 0.853, 20.424], [-1.711, 9.02, 20.421], [-3.801, 3.567, 20.431], [-2.76, 6.293, 20.43], [1.436, 6.297, 20.431], [0.384, 3.573, 20.434], [-1.711, 2.792, 20.769], [3.528, 5.522, 20.759], [-4.854, 5.516, 20.768], [2.476, 2.796, 20.771], [0.383, 8.242, 20.76], [-0.669, 5.514, 20.778]]}, "structure_relaxed_in_r2scan": {"lattice_angstrom": [[6.291, 5.448, 0.0], [-6.291, 5.448, 0.0], [2.729, -2.142, 35.269]], "species": ["B", "B", "B", "B", "B", "B", "V", "V", "V", "V", "V", "V", "B", "B", "B", "B", "B", "B", "B", "B", "B", "B", "B", "B", "V", "V", "V", "V", "V", "V", "N", "B", "B", "B", "B", "B", "N", "N", "N", "Ga", "Ga", "Ga", "Ga", "Ga", "N", "Ga", "Ga", "Ga", "N", "N", "N", "N", "N", "N", "N", "Al", "Al", "Al", "Al", "Al", "Al", "Al", "Al", "N", "N", "N", "N", "N", "N", "N", "N", "Ga", "Ga", "Ga", "Ga", "Ga", "Ga", "Ga", "Ga", "N", "N", "N", "N", "N", "N", "N", "N", "Al", "Al", "Al", "Al", "Al", "Al", "Al", "Al", "N", "N", "N", "N", "N", "N", "N", "N", "Ga", "Ga", "Ga", "Ga", "Ga", "Ga", "Ga", "Ga", "N", "N", "N", "N", "N", "N", "N", "N", "Al", "Al", "Al", "Al", "Al", "Al", "Al", "Al", "N", "N", "N", "N", "N", "N", "N", "N", "Ga", "Ga", "Ga", "Ga", "Ga", "Ga", "Ga", "Ga", "N", "N", "N", "N", "N", "N", "N", "N", "Al", "Al", "Al", "Al", "Al", "Al", "Al", "Al", "N", "N", "N", "N", "N", "N", "N", "N", "B", "B", "B", "B", "B", "V", "V", "V", "V", "V", "B", "B", "V", "B", "B", "B", "B", "B", "B", "B", "B", "B", "B", "V", "V", "V", "V", "V", "V", "B", "B", "B", "B", "B", "B", "B", "B", "B", "B", "B", "B", "V", "V", "V", "V", "V", "V", "B", "B", "B", "B", "B", "B", "B", "B", "B", "B", "B", "B", "V", "V", "V", "V", "V", "V", "B", "B", "B", "B", "B", "B", "B", "B", "B", "B", "B", "B", "V", "V", "V", "V", "V", "V", "B", "B", "B", "B", "B", "B"], "cartesian_positions_angstrom": [[1.864, 7.297, -13.178], [-3.391, 4.569, -13.126], [4.994, 4.564, -13.149], [-2.348, 7.284, -13.119], [0.8, 4.564, -13.156], [-0.248, 1.83, -13.138], [-0.25, 6.505, -12.833], [2.888, 3.794, -12.841], [0.817, 9.224, -12.814], [3.967, 6.511, -12.822], [-1.294, 3.793, -12.829], [-4.446, 6.492, -12.789], [1.859, 5.741, -12.511], [-3.364, 3.008, -12.495], [-0.232, 0.263, -12.49], [-1.305, 8.451, -12.461], [0.804, 2.993, -12.474], [-2.351, 5.726, -12.439], [2.855, 5.381, -11.144], [-0.249, 8.137, -11.094], [1.801, 2.586, -11.099], [-1.379, 5.397, -11.075], [-5.591, 5.291, -11.001], [-2.441, 2.616, -11.056], [1.807, 7.266, -10.993], [-3.444, 4.533, -10.882], [0.756, 4.598, -10.929], [-2.335, 7.36, -10.857], [4.86, 4.572, -10.946], [-0.319, 1.892, -10.907], [0.643, 9.265, -10.594], [2.764, 3.83, -10.453], [3.907, 6.506, -10.423], [-1.45, 3.852, -10.322], [-4.54, 6.489, -10.357], [-0.36, 6.588, -10.235], [0.891, 6.194, -9.631], [-0.276, 3.433, -9.625], [3.838, 3.487, -9.575], [-4.674, 6.378, -8.141], [4.652, 6.381, -8.142], [1.506, 6.312, -7.844], [3.21, 3.615, -7.798], [-0.019, 3.598, -7.781], [-0.012, 0.055, -7.393], [0.012, 9.097, -7.699], [-3.116, 3.707, -8.143], [-1.562, 6.392, -8.01], [-3.139, 5.49, -7.314], [1.605, 2.7, -7.283], [3.136, 5.461, -7.294], [1.611, 8.186, -7.325], [-1.651, 2.688, -7.287], [-1.511, 8.14, -7.16], [-0.073, 5.423, -7.188], [-3.146, 5.454, -5.418], [-1.557, 8.154, -5.306], [-1.604, 2.71, -5.406], [-0.025, 5.442, -5.335], [1.604, 8.184, -5.394], [0.001, 0.041, -5.424], [1.58, 2.706, -5.385], [3.153, 5.459, -5.39], [-4.719, 6.352, -4.816], [3.147, 3.637, -4.807], [-3.142, 3.644, -4.808], [-1.587, 6.348, -4.77], [0.021, 9.104, -4.83], [4.72, 6.352, -4.812], [-0.006, 3.609, -4.813], [1.572, 6.365, -4.814], [-4.718, 6.356, -2.846], [3.145, 3.632, -2.846], [-3.145, 3.632, -2.846], [-1.573, 6.356, -2.846], [0.0, 9.08, -2.846], [4.718, 6.356, -2.846], [0.0, 3.632, -2.846], [1.573, 6.356, -2.846], [-3.145, 5.448, -2.178], [-1.573, 8.172, -2.178], [-1.573, 2.724, -2.178], [0.0, 5.448, -2.178], [1.573, 8.172, -2.178], [0.0, 0.0, -2.178], [1.573, 2.724, -2.178], [3.145, 5.448, -2.178], [-3.145, 5.448, -0.286], [-1.573, 8.172, -0.286], [-1.573, 2.724, -0.286], [0.0, 5.448, -0.286], [1.573, 8.172, -0.286], [0.0, 0.0, -0.286], [1.573, 2.724, -0.286], [3.145, 5.448, -0.286], [-4.718, 6.356, 0.286], [3.145, 3.632, 0.286], [-3.145, 3.632, 0.286], [-1.573, 6.356, 0.286], [0.0, 9.08, 0.286], [4.718, 6.356, 0.286], [0.0, 3.632, 0.286], [1.573, 6.356, 0.286], [-4.718, 6.356, 2.252], [3.145, 3.632, 2.252], [-3.145, 3.632, 2.252], [-1.573, 6.356, 2.252], [0.0, 9.08, 2.252], [4.718, 6.356, 2.252], [0.0, 3.632, 2.252], [1.573, 6.356, 2.252], [-3.145, 5.448, 2.919], [-1.573, 8.172, 2.919], [-1.573, 2.724, 2.919], [0.0, 5.448, 2.919], [1.573, 8.172, 2.919], [0.0, 0.0, 2.919], [1.573, 2.724, 2.919], [3.145, 5.448, 2.919], [-3.149, 5.444, 4.813], [-1.574, 8.168, 4.821], [-1.577, 2.719, 4.816], [-0.005, 5.45, 4.811], [1.567, 8.175, 4.808], [-0.001, -0.007, 4.815], [1.574, 2.719, 4.808], [3.144, 5.447, 4.812], [-4.722, 6.353, 5.392], [3.141, 3.632, 5.389], [-3.154, 3.628, 5.383], [-1.581, 6.349, 5.391], [-0.001, 9.077, 5.402], [4.72, 6.347, 5.39], [0.004, 3.629, 5.367], [1.571, 6.361, 5.374], [0.009, 3.632, 7.314], [1.564, 6.377, 7.327], [-4.718, 6.338, 7.355], [3.147, 3.635, 7.351], [4.728, 6.347, 7.355], [-3.173, 3.622, 7.348], [-1.597, 6.339, 7.364], [-0.0, 9.067, 7.38], [-1.568, 2.734, 7.944], [0.011, 5.443, 7.967], [-1.586, 8.161, 8.006], [3.124, 5.463, 8.0], [1.571, 2.714, 8.015], [-3.172, 5.423, 8.036], [-6.28, 5.441, 8.053], [1.565, 8.16, 8.06], [-1.584, 2.742, 9.816], [1.58, 2.735, 9.885], [-0.03, 5.436, 9.846], [3.122, 5.496, 9.879], [-1.576, 8.106, 9.912], [-0.019, 10.848, 9.959], [-3.122, 5.344, 9.962], [1.561, 8.188, 10.003], [4.717, 6.409, 10.353], [-1.582, 6.272, 10.377], [3.16, 3.69, 10.435], [-0.009, 3.644, 10.428], [-3.119, 3.538, 10.504], [-0.045, 9.041, 10.517], [1.498, 6.346, 10.58], [-4.658, 6.386, 10.629], [4.741, 6.56, 11.897], [3.541, 3.88, 11.957], [-0.397, 3.866, 11.934], [0.747, 6.633, 11.983], [-3.855, 6.594, 12.057], [-1.553, 5.935, 12.534], [-0.507, 8.577, 12.584], [-2.652, 3.213, 12.579], [2.594, 5.884, 12.739], [0.513, 0.499, 12.74], [4.655, 5.058, 12.719], [-2.69, 7.799, 12.732], [1.539, 3.168, 12.794], [-0.61, 2.357, 12.778], [0.478, 5.108, 12.818], [-3.686, 5.164, 12.913], [1.517, 7.826, 12.914], [-0.607, 10.168, 14.118], [-1.656, 7.458, 14.132], [-2.656, 4.748, 14.164], [2.58, 7.466, 14.18], [0.421, 2.022, 14.21], [1.495, 4.742, 14.213], [1.496, 9.41, 14.482], [3.592, 3.953, 14.586], [4.636, 6.682, 14.583], [-0.612, 3.976, 14.581], [0.438, 6.687, 14.59], [-3.738, 6.689, 14.598], [-0.613, 8.628, 14.856], [-1.643, 5.921, 14.872], [-2.686, 3.188, 14.864], [0.427, 0.451, 14.892], [2.542, 5.907, 14.908], [1.477, 3.184, 14.927], [2.532, 2.799, 16.21], [-4.806, 5.517, 16.181], [-0.619, 5.529, 16.193], [0.431, 8.251, 16.172], [-1.668, 2.8, 16.187], [3.581, 5.517, 16.199], [-2.715, 4.744, 16.546], [2.524, 7.474, 16.542], [0.423, 2.02, 16.546], [1.469, 4.753, 16.551], [-0.612, 10.185, 16.535], [-1.668, 7.468, 16.542], [-3.76, 6.684, 16.856], [1.478, 9.41, 16.844], [-0.616, 3.964, 16.848], [0.431, 6.693, 16.847], [4.627, 6.687, 16.845], [3.58, 3.961, 16.852], [-2.732, 6.305, 18.174], [-3.777, 3.584, 18.16], [0.416, 3.582, 18.174], [1.464, 6.309, 18.167], [-0.63, 0.859, 18.165], [-1.679, 9.028, 18.17], [-1.688, 2.807, 18.499], [3.554, 5.531, 18.501], [-4.834, 5.526, 18.502], [2.513, 2.805, 18.514], [0.41, 8.252, 18.503], [-0.644, 5.53, 18.506], [-2.736, 4.745, 18.835], [2.508, 7.475, 18.832], [0.412, 2.025, 18.839], [1.458, 4.748, 18.839], [-0.634, 10.196, 18.831], [-1.68, 7.467, 18.83], [-1.699, 4.365, 20.15], [3.547, 7.093, 20.132], [1.443, 1.642, 20.159], [2.489, 4.369, 20.159], [0.395, 9.816, 20.15], [-0.651, 7.086, 20.155], [-0.65, 0.874, 20.455], [-1.7, 9.035, 20.453], [-3.791, 3.584, 20.464], [-2.744, 6.303, 20.468], [1.453, 6.312, 20.47], [0.396, 3.591, 20.47], [-1.699, 2.807, 20.812], [3.536, 5.539, 20.807], [-4.843, 5.531, 20.811], [2.485, 2.81, 20.819], [0.396, 8.255, 20.81], [-0.655, 5.525, 20.826]]}}, {"contact_face": "(10-11)", "contact_strains_percent": [-1.1, -2.5], "area_angstrom2": 68.5, "formula": "Al32B83Ga32N67V43", "electron_barrier_eV": 1.8, "hole_barrier_eV": 2.39, "interface_energy_J_per_m2": 2.32, "rough_electron_barrier_at_the_opposite_face_eV": 1.32, "k_mesh": [4, 4, 1], "largest_force_eV_per_angstrom": 0.054, "relaxation_settled": true, "thickest_mixed_layer_angstrom": 0.5, "contact_atoms": 126, "contact_atoms_over_3.6_angstrom_from_the_semiconductors": 84, "structure_from_the_learned_potential": {"lattice_angstrom": [[6.291, 5.448, 0.0], [-6.291, 5.448, 0.0], [-4.138, 1.723, 35.25]], "species": ["B", "B", "B", "B", "B", "B", "V", "V", "V", "V", "V", "V", "B", "B", "B", "B", "B", "B", "B", "B", "B", "B", "B", "B", "V", "V", "V", "V", "V", "V", "B", "B", "B", "B", "B", "B", "N", "N", "N", "V", "Ga", "Ga", "N", "N", "N", "N", "Ga", "Ga", "Ga", "N", "N", "Ga", "N", "Ga", "N", "Ga", "Al", "Al", "Al", "Al", "Al", "Al", "Al", "Al", "N", "N", "N", "N", "N", "N", "N", "N", "Ga", "Ga", "Ga", "Ga", "Ga", "Ga", "Ga", "Ga", "N", "N", "N", "N", "N", "N", "N", "N", "Al", "Al", "Al", "Al", "Al", "Al", "Al", "Al", "N", "N", "N", "N", "N", "N", "N", "N", "Ga", "Ga", "Ga", "Ga", "Ga", "Ga", "Ga", "Ga", "N", "N", "N", "N", "N", "N", "N", "N", "Al", "Al", "Al", "Al", "Al", "Al", "Al", "Al", "N", "N", "N", "N", "N", "N", "N", "N", "Ga", "Ga", "Ga", "Ga", "Ga", "Ga", "Ga", "Ga", "N", "N", "N", "N", "N", "N", "N", "N", "Al", "Al", "Al", "Al", "Al", "Al", "Al", "Al", "N", "N", "N", "N", "N", "N", "N", "N", "B", "B", "B", "B", "B", "V", "V", "V", "V", "V", "V", "B", "B", "B", "B", "B", "B", "B", "B", "B", "B", "B", "B", "V", "V", "V", "V", "V", "V", "B", "B", "B", "B", "B", "B", "B", "B", "B", "B", "B", "B", "V", "V", "V", "V", "V", "V", "B", "B", "B", "B", "B", "B", "B", "B", "B", "B", "B", "B", "V", "V", "V", "V", "V", "V", "B", "B", "B", "B", "B", "B", "B", "B", "B", "B", "B", "B", "V", "V", "V", "V", "V", "V", "B", "B", "B", "B", "B", "B"], "cartesian_positions_angstrom": [[2.254, 5.861, -13.222], [1.193, 3.117, -13.216], [3.305, 8.589, -13.2], [-1.96, 5.859, -13.202], [-0.912, 8.577, -13.216], [6.446, 5.853, -13.19], [3.287, 3.91, -12.906], [-4.061, 6.631, -12.862], [0.145, 6.643, -12.904], [4.35, 6.641, -12.892], [-0.906, 3.905, -12.888], [1.21, 9.359, -12.888], [1.206, 4.683, -12.592], [2.261, 7.422, -12.568], [-2.989, 4.699, -12.511], [0.134, 1.964, -12.54], [-1.98, 7.41, -12.53], [5.383, 4.693, -12.545], [0.138, 5.084, -11.338], [1.239, 7.791, -11.247], [4.36, 5.071, -11.204], [-3.942, 5.062, -11.109], [-0.82, 2.326, -11.125], [-2.94, 7.77, -11.082], [-1.856, 5.852, -10.963], [1.234, 3.158, -10.999], [3.334, 8.517, -10.956], [2.289, 5.872, -10.964], [-0.858, 8.605, -11.035], [6.479, 5.781, -10.946], [-4.01, 6.604, -10.412], [0.196, 6.661, -10.584], [-0.834, 3.887, -10.451], [1.334, 9.29, -10.452], [3.312, 3.919, -10.508], [4.444, 6.592, -10.421], [2.2, 4.286, -9.578], [3.377, 6.996, -9.491], [0.173, 9.624, -9.673], [0.367, 5.12, -9.24], [1.927, 6.57, -8.033], [-0.016, 9.15, -7.864], [0.071, 5.404, -7.422], [1.599, 8.261, -7.293], [-1.678, 2.703, -7.201], [-3.154, 5.452, -7.368], [-4.707, 6.35, -8.144], [-1.701, 6.412, -8.237], [-3.121, 3.67, -8.114], [0.013, 10.991, -7.267], [3.194, 5.444, -7.153], [3.056, 3.683, -7.847], [-1.613, 8.171, -7.377], [4.688, 6.361, -7.865], [1.601, 2.618, -7.208], [-0.044, 3.35, -7.731], [-3.146, 5.446, -5.438], [-1.579, 8.155, -5.422], [-1.607, 2.729, -5.314], [0.014, 5.46, -5.428], [1.578, 8.192, -5.386], [0.01, 0.027, -5.362], [1.589, 2.684, -5.326], [3.153, 5.446, -5.301], [-4.702, 6.334, -4.795], [3.152, 3.614, -4.81], [-3.158, 3.65, -4.808], [-1.564, 6.343, -4.869], [-0.015, 9.083, -4.856], [4.725, 6.364, -4.783], [0.004, 3.639, -4.852], [1.563, 6.367, -4.83], [-4.718, 6.356, -2.846], [3.145, 3.632, -2.846], [-3.145, 3.632, -2.846], [-1.573, 6.356, -2.846], [0.0, 9.08, -2.846], [4.718, 6.356, -2.846], [0.0, 3.632, -2.846], [1.573, 6.356, -2.846], [-3.145, 5.448, -2.178], [-1.573, 8.172, -2.178], [-1.573, 2.724, -2.178], [0.0, 5.448, -2.178], [1.573, 8.172, -2.178], [0.0, 0.0, -2.178], [1.573, 2.724, -2.178], [3.145, 5.448, -2.178], [-3.145, 5.448, -0.286], [-1.573, 8.172, -0.286], [-1.573, 2.724, -0.286], [0.0, 5.448, -0.286], [1.573, 8.172, -0.286], [0.0, 0.0, -0.286], [1.573, 2.724, -0.286], [3.145, 5.448, -0.286], [-4.718, 6.356, 0.286], [3.145, 3.632, 0.286], [-3.145, 3.632, 0.286], [-1.573, 6.356, 0.286], [0.0, 9.08, 0.286], [4.718, 6.356, 0.286], [0.0, 3.632, 0.286], [1.573, 6.356, 0.286], [-4.718, 6.356, 2.252], [3.145, 3.632, 2.252], [-3.145, 3.632, 2.252], [-1.573, 6.356, 2.252], [0.0, 9.08, 2.252], [4.718, 6.356, 2.252], [0.0, 3.632, 2.252], [1.573, 6.356, 2.252], [-3.145, 5.448, 2.919], [-1.573, 8.172, 2.919], [-1.573, 2.724, 2.919], [0.0, 5.448, 2.919], [1.573, 8.172, 2.919], [0.0, 0.0, 2.919], [1.573, 2.724, 2.919], [3.145, 5.448, 2.919], [-3.148, 5.446, 4.81], [-1.573, 8.174, 4.807], [-1.571, 2.722, 4.805], [0.001, 5.449, 4.799], [1.572, 8.174, 4.804], [0.0, 0.003, 4.802], [1.578, 2.723, 4.806], [3.15, 5.448, 4.81], [-4.724, 6.354, 5.399], [3.147, 3.632, 5.402], [-3.146, 3.625, 5.393], [-1.571, 6.355, 5.386], [-0.002, 9.086, 5.396], [4.726, 6.356, 5.403], [0.004, 3.632, 5.382], [1.57, 6.357, 5.384], [0.014, 3.629, 7.322], [1.57, 6.358, 7.327], [-1.575, 6.349, 7.332], [-0.011, 9.097, 7.344], [-3.145, 3.618, 7.344], [-4.735, 6.352, 7.354], [4.736, 6.362, 7.361], [3.147, 3.643, 7.361], [-3.154, 5.44, 7.985], [3.144, 5.478, 8.007], [0.003, 5.439, 8.018], [1.543, 8.169, 8.024], [-1.562, 8.161, 8.027], [-1.547, 2.742, 8.023], [1.569, 2.724, 8.031], [-0.001, 10.887, 8.101], [-3.19, 5.414, 9.849], [0.007, 5.403, 9.874], [1.538, 8.145, 9.882], [3.197, 5.482, 9.89], [-1.617, 8.154, 9.894], [1.655, 2.704, 9.911], [-1.539, 2.715, 9.903], [-0.01, 0.068, 10.014], [-3.169, 3.579, 10.352], [3.183, 3.697, 10.383], [-1.592, 6.281, 10.43], [4.713, 6.425, 10.509], [1.53, 6.349, 10.498], [-4.67, 6.348, 10.522], [0.054, 3.642, 10.604], [-0.035, 9.051, 10.647], [-3.089, 3.404, 11.889], [-1.965, 6.116, 11.948], [2.086, 6.083, 11.952], [0.891, 3.336, 11.986], [-0.838, 8.883, 12.051], [3.199, 4.07, 12.489], [-4.142, 6.88, 12.538], [4.281, 6.784, 12.549], [1.13, 9.535, 12.651], [-0.955, 4.082, 12.672], [0.133, 6.833, 12.656], [-3.013, 4.923, 12.706], [-1.946, 7.646, 12.717], [2.264, 7.63, 12.753], [1.16, 4.865, 12.797], [5.339, 4.872, 12.885], [0.107, 2.143, 12.894], [-4.058, 5.287, 14.075], [-3.013, 7.999, 14.081], [4.289, 5.255, 14.125], [1.21, 7.984, 14.138], [-0.947, 2.527, 14.151], [0.132, 5.261, 14.149], [0.129, 0.592, 14.466], [-1.957, 6.048, 14.488], [-3.001, 3.323, 14.506], [2.239, 6.028, 14.505], [-0.919, 8.76, 14.506], [1.182, 3.317, 14.519], [-4.054, 6.827, 14.791], [3.269, 4.083, 14.816], [1.195, 9.554, 14.813], [4.316, 6.81, 14.819], [0.144, 6.822, 14.829], [-0.914, 4.097, 14.846], [-0.9, 7.206, 16.129], [0.15, 9.932, 16.119], [2.248, 4.476, 16.132], [1.201, 1.753, 16.115], [3.295, 7.202, 16.129], [-1.953, 4.486, 16.134], [4.347, 5.255, 16.47], [-0.897, 2.532, 16.474], [1.198, 7.985, 16.468], [0.15, 5.259, 16.474], [-4.044, 5.263, 16.457], [-2.992, 7.982, 16.464], [-0.896, 8.765, 16.781], [0.151, 0.591, 16.773], [2.247, 6.037, 16.78], [1.2, 3.31, 16.783], [-2.997, 3.315, 16.778], [-1.949, 6.043, 16.778], [-1.93, 9.146, 18.094], [-0.88, 0.972, 18.096], [1.216, 6.422, 18.098], [0.166, 3.695, 18.098], [-4.028, 3.698, 18.094], [-2.981, 6.422, 18.092], [3.314, 7.2, 18.429], [-1.929, 4.475, 18.426], [0.169, 9.925, 18.425], [-0.879, 7.2, 18.426], [1.217, 1.75, 18.425], [2.265, 4.476, 18.429], [4.365, 5.256, 18.757], [-0.879, 2.529, 18.76], [1.22, 7.98, 18.759], [0.171, 5.254, 18.76], [-4.024, 5.255, 18.754], [-2.976, 7.979, 18.754], [3.33, 5.641, 20.07], [-1.914, 2.911, 20.073], [0.185, 8.364, 20.069], [-0.867, 5.637, 20.067], [-5.059, 5.639, 20.068], [2.278, 2.915, 20.064], [-4.012, 3.69, 20.396], [-2.961, 6.416, 20.382], [-0.864, 0.97, 20.396], [-1.909, 9.144, 20.385], [0.181, 3.691, 20.394], [1.236, 6.418, 20.393], [3.334, 7.196, 20.738], [-1.91, 4.465, 20.728], [0.187, 9.923, 20.726], [-0.856, 7.196, 20.723], [1.23, 1.748, 20.728], [2.285, 4.476, 20.725]]}, "structure_relaxed_in_r2scan": {"lattice_angstrom": [[6.291, 5.448, 0.0], [-6.291, 5.448, 0.0], [-4.165, 1.69, 35.293]], "species": ["B", "B", "B", "B", "B", "B", "V", "V", "V", "V", "V", "V", "B", "B", "B", "B", "B", "B", "B", "B", "B", "B", "B", "B", "V", "V", "V", "V", "V", "V", "B", "B", "B", "B", "B", "B", "N", "N", "N", "V", "Ga", "Ga", "N", "N", "N", "N", "Ga", "Ga", "Ga", "N", "N", "Ga", "N", "Ga", "N", "Ga", "Al", "Al", "Al", "Al", "Al", "Al", "Al", "Al", "N", "N", "N", "N", "N", "N", "N", "N", "Ga", "Ga", "Ga", "Ga", "Ga", "Ga", "Ga", "Ga", "N", "N", "N", "N", "N", "N", "N", "N", "Al", "Al", "Al", "Al", "Al", "Al", "Al", "Al", "N", "N", "N", "N", "N", "N", "N", "N", "Ga", "Ga", "Ga", "Ga", "Ga", "Ga", "Ga", "Ga", "N", "N", "N", "N", "N", "N", "N", "N", "Al", "Al", "Al", "Al", "Al", "Al", "Al", "Al", "N", "N", "N", "N", "N", "N", "N", "N", "Ga", "Ga", "Ga", "Ga", "Ga", "Ga", "Ga", "Ga", "N", "N", "N", "N", "N", "N", "N", "N", "Al", "Al", "Al", "Al", "Al", "Al", "Al", "Al", "N", "N", "N", "N", "N", "N", "N", "N", "B", "B", "B", "B", "B", "V", "V", "V", "V", "V", "V", "B", "B", "B", "B", "B", "B", "B", "B", "B", "B", "B", "B", "V", "V", "V", "V", "V", "V", "B", "B", "B", "B", "B", "B", "B", "B", "B", "B", "B", "B", "V", "V", "V", "V", "V", "V", "B", "B", "B", "B", "B", "B", "B", "B", "B", "B", "B", "B", "V", "V", "V", "V", "V", "V", "B", "B", "B", "B", "B", "B", "B", "B", "B", "B", "B", "B", "V", "V", "V", "V", "V", "V", "B", "B", "B", "B", "B", "B"], "cartesian_positions_angstrom": [[2.263, 5.881, -13.207], [1.209, 3.142, -13.201], [3.323, 8.614, -13.192], [-1.947, 5.882, -13.194], [-0.9, 8.601, -13.216], [6.462, 5.877, -13.181], [3.299, 3.933, -12.889], [-4.047, 6.654, -12.851], [0.147, 6.667, -12.899], [4.369, 6.662, -12.877], [-0.899, 3.935, -12.873], [1.22, 9.388, -12.877], [1.209, 4.705, -12.557], [2.274, 7.452, -12.55], [-2.978, 4.721, -12.498], [0.142, 1.988, -12.526], [-1.971, 7.438, -12.529], [5.402, 4.715, -12.528], [0.146, 5.109, -11.29], [1.24, 7.814, -11.236], [4.384, 5.099, -11.201], [-3.933, 5.08, -11.1], [-0.821, 2.359, -11.122], [-2.918, 7.797, -11.08], [-1.866, 5.901, -10.915], [1.255, 3.173, -10.959], [3.343, 8.536, -10.916], [2.32, 5.896, -10.933], [-0.832, 8.619, -11.031], [6.508, 5.824, -10.922], [-3.983, 6.629, -10.409], [0.187, 6.682, -10.588], [-0.842, 3.924, -10.438], [1.345, 9.307, -10.416], [3.369, 3.94, -10.47], [4.472, 6.602, -10.376], [2.232, 4.302, -9.583], [3.377, 7.003, -9.492], [0.199, 9.655, -9.648], [0.382, 5.141, -9.189], [1.932, 6.58, -8.048], [-0.013, 9.143, -7.853], [0.016, 5.426, -7.382], [1.61, 8.268, -7.296], [-1.662, 2.7, -7.213], [-3.16, 5.449, -7.36], [-4.714, 6.339, -8.123], [-1.706, 6.415, -8.233], [-3.101, 3.679, -8.169], [0.011, 10.977, -7.237], [3.193, 5.447, -7.149], [3.054, 3.688, -7.837], [-1.614, 8.182, -7.36], [4.702, 6.354, -7.864], [1.606, 2.619, -7.204], [-0.032, 3.337, -7.805], [-3.149, 5.441, -5.447], [-1.581, 8.154, -5.424], [-1.601, 2.731, -5.337], [0.0, 5.46, -5.434], [1.584, 8.189, -5.402], [0.007, 0.022, -5.356], [1.581, 2.685, -5.334], [3.148, 5.448, -5.305], [-4.703, 6.334, -4.785], [3.149, 3.616, -4.798], [-3.154, 3.646, -4.799], [-1.573, 6.347, -4.848], [-0.011, 9.079, -4.836], [4.722, 6.366, -4.773], [0.003, 3.639, -4.831], [1.561, 6.367, -4.819], [-4.718, 6.356, -2.846], [3.145, 3.632, -2.846], [-3.145, 3.632, -2.846], [-1.573, 6.356, -2.846], [0.0, 9.08, -2.846], [4.718, 6.356, -2.846], [0.0, 3.632, -2.846], [1.573, 6.356, -2.846], [-3.145, 5.448, -2.178], [-1.573, 8.172, -2.178], [-1.573, 2.724, -2.178], [0.0, 5.448, -2.178], [1.573, 8.172, -2.178], [0.0, 0.0, -2.178], [1.573, 2.724, -2.178], [3.145, 5.448, -2.178], [-3.145, 5.448, -0.286], [-1.573, 8.172, -0.286], [-1.573, 2.724, -0.286], [0.0, 5.448, -0.286], [1.573, 8.172, -0.286], [0.0, 0.0, -0.286], [1.573, 2.724, -0.286], [3.145, 5.448, -0.286], [-4.718, 6.356, 0.286], [3.145, 3.632, 0.286], [-3.145, 3.632, 0.286], [-1.573, 6.356, 0.286], [0.0, 9.08, 0.286], [4.718, 6.356, 0.286], [0.0, 3.632, 0.286], [1.573, 6.356, 0.286], [-4.718, 6.356, 2.252], [3.145, 3.632, 2.252], [-3.145, 3.632, 2.252], [-1.573, 6.356, 2.252], [0.0, 9.08, 2.252], [4.718, 6.356, 2.252], [0.0, 3.632, 2.252], [1.573, 6.356, 2.252], [-3.145, 5.448, 2.919], [-1.573, 8.172, 2.919], [-1.573, 2.724, 2.919], [0.0, 5.448, 2.919], [1.573, 8.172, 2.919], [0.0, 0.0, 2.919], [1.573, 2.724, 2.919], [3.145, 5.448, 2.919], [-3.147, 5.445, 4.82], [-1.572, 8.174, 4.816], [-1.57, 2.724, 4.814], [0.002, 5.45, 4.807], [1.572, 8.174, 4.813], [0.001, 0.003, 4.81], [1.578, 2.724, 4.814], [3.151, 5.451, 4.82], [-4.723, 6.356, 5.389], [3.149, 3.634, 5.39], [-3.145, 3.624, 5.388], [-1.57, 6.355, 5.38], [0.0, 9.088, 5.39], [4.729, 6.359, 5.392], [0.006, 3.636, 5.375], [1.571, 6.359, 5.38], [0.017, 3.634, 7.329], [1.572, 6.36, 7.339], [-1.572, 6.345, 7.34], [-0.006, 9.097, 7.353], [-3.144, 3.614, 7.355], [-4.733, 6.352, 7.357], [4.744, 6.368, 7.363], [3.154, 3.647, 7.362], [-3.155, 5.438, 7.969], [3.157, 5.481, 7.981], [0.006, 5.442, 8.01], [1.547, 8.171, 8.015], [-1.561, 8.16, 8.002], [-1.541, 2.744, 8.011], [1.578, 2.726, 8.006], [0.003, 10.891, 8.084], [-3.199, 5.41, 9.852], [0.012, 5.42, 9.896], [1.536, 8.145, 9.903], [3.205, 5.484, 9.885], [-1.628, 8.152, 9.887], [1.655, 2.722, 9.902], [-1.526, 2.726, 9.917], [-0.013, 0.067, 10.024], [-3.161, 3.58, 10.338], [3.182, 3.708, 10.35], [-1.613, 6.284, 10.396], [4.713, 6.432, 10.502], [1.564, 6.338, 10.448], [-4.672, 6.369, 10.503], [0.066, 3.645, 10.572], [-0.046, 9.055, 10.616], [-3.118, 3.429, 11.877], [-1.911, 6.114, 11.929], [2.03, 6.102, 11.932], [0.863, 3.35, 11.969], [-0.818, 8.865, 12.051], [3.167, 4.061, 12.508], [-4.165, 6.872, 12.536], [4.249, 6.78, 12.544], [1.118, 9.504, 12.712], [-0.975, 4.099, 12.69], [0.099, 6.834, 12.747], [-3.022, 4.936, 12.697], [-1.967, 7.643, 12.709], [2.236, 7.635, 12.761], [1.138, 4.873, 12.802], [5.315, 4.843, 12.895], [0.1, 2.16, 12.897], [-4.059, 5.28, 14.087], [-3.012, 7.988, 14.102], [4.274, 5.252, 14.135], [1.202, 7.977, 14.18], [-0.964, 2.529, 14.154], [0.122, 5.255, 14.179], [0.128, 0.592, 14.45], [-1.966, 6.041, 14.551], [-3.014, 3.316, 14.56], [2.232, 6.018, 14.556], [-0.928, 8.753, 14.563], [1.183, 3.307, 14.565], [-4.053, 6.818, 14.821], [3.265, 4.076, 14.842], [1.194, 9.548, 14.859], [4.304, 6.808, 14.837], [0.146, 6.812, 14.893], [-0.922, 4.09, 14.874], [-0.911, 7.198, 16.177], [0.137, 9.927, 16.151], [2.239, 4.468, 16.164], [1.19, 1.746, 16.14], [3.29, 7.196, 16.162], [-1.959, 4.48, 16.168], [4.341, 5.253, 16.516], [-0.903, 2.523, 16.508], [1.197, 7.976, 16.511], [0.15, 5.244, 16.518], [-4.059, 5.258, 16.502], [-3.0, 7.976, 16.508], [-0.908, 8.76, 16.825], [0.143, 0.586, 16.813], [2.239, 6.032, 16.819], [1.191, 3.302, 16.82], [-3.005, 3.31, 16.817], [-1.958, 6.035, 16.823], [-1.942, 9.14, 18.137], [-0.892, 0.966, 18.132], [1.204, 6.414, 18.14], [0.156, 3.687, 18.137], [-4.039, 3.69, 18.137], [-2.99, 6.414, 18.138], [3.308, 7.193, 18.477], [-1.938, 4.466, 18.473], [0.165, 9.916, 18.473], [-0.886, 7.193, 18.481], [1.211, 1.741, 18.471], [2.265, 4.467, 18.47], [4.357, 5.25, 18.802], [-0.888, 2.522, 18.803], [1.208, 7.973, 18.803], [0.16, 5.246, 18.806], [-4.035, 5.247, 18.8], [-2.989, 7.975, 18.796], [3.326, 5.63, 20.124], [-1.919, 2.901, 20.124], [0.18, 8.353, 20.127], [-0.871, 5.625, 20.127], [-5.062, 5.626, 20.124], [2.272, 2.904, 20.115], [-4.023, 3.683, 20.43], [-2.97, 6.405, 20.422], [-0.871, 0.963, 20.422], [-1.923, 9.133, 20.431], [0.17, 3.678, 20.424], [1.224, 6.411, 20.435], [3.329, 7.187, 20.792], [-1.919, 4.457, 20.785], [0.177, 9.911, 20.78], [-0.863, 7.185, 20.784], [1.221, 1.739, 20.778], [2.278, 4.468, 20.776]]}}], "notes_on_the_results": {"notes": ["the search could add or remove atoms at the chemical potentials given, as if from a reservoir, and the interface energy includes what that gained; had the two crystals been their only source, with pure elements left over or the alloy's proportions shifted, the same cells would give 2.68 J/m², or less if those elements reacted in turn"]}, "run_times": ["structure search with the learned potential PET-MAD, 7 runs (89 to 257 atoms): 537 to 1,196 s each on 16 vCPUs (AMD EPYC, Intel Xeon).", "r²SCAN relaxation in our DFT code, 2 runs (256 to 257 atoms): 330 to 500 s each on 16 vCPUs (Intel Xeon).", "r²SCAN single point in our DFT code (256 atoms): 2,930 s on 16 vCPUs (Intel Xeon).", "r²SCAN single point in our DFT code (257 atoms): 553 s on 16 vCPUs (AMD EPYC)."]}